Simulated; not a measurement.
{"material": "amorphous Sb₁₉Ge₁₆S₄₃Te₂₂", "nominal_atomic_percent": {"Ge": 16.0, "S": 43.0, "Sb": 19.0, "Te": 22.0}, "how_its_cells_were_made": "A learned potential (a NEP) cooled 6 melts of about 100 atoms (starting temperature 1200 K) at 0.7 K/ps, under 0.3 GPa, and another, PET-MAD, annealed them. VASP, in r²SCAN+rVV10 without spin, then relaxed each glass's atoms and volume at 0 K. The melts were cooled under a load, which was chosen to bring six trial glasses near their measured densities. So fast a quench leaves more disorder than a real glass has, and the composition may really crystallise or unmix.", "cell": "Number 6 of 6. One cell's values scatter about the glass's.", "atoms_in_the_cell": {"Ge": 16, "S": 44, "Sb": 20, "Te": 22}, "structure": {"method": "A learned potential's quench, last relaxed in r²SCAN+rVV10 by our DFT code.", "cubic_cell_side_angstrom": 14.521, "positions_angstrom": {"Ge": [[12.27, 11.41, 10.55], [0.52, 12.83, 8.77], [9.89, 9.19, 8.36], [12.58, 12.56, 3.06], [4.55, 8.74, 13.63], [10.51, 13.97, 5.35], [9.22, 12.73, 2.55], [4.68, 8.85, 10.1], [2.91, 13.28, 0.75], [5.77, 0.95, 6.29], [1.53, 8.42, 4.13], [14.39, 1.96, 9.65], [12.06, 14.25, 8.42], [10.66, 10.19, 0.94], [0.17, 0.77, 1.81], [2.47, 6.27, 0.07]], "S": [[5.0, 10.89, 13.78], [14.3, 13.88, 3.53], [10.25, 10.97, 9.67], [13.63, 3.28, 11.26], [1.59, 3.12, 8.81], [2.77, 9.85, 10.63], [1.24, 11.84, 0.68], [12.51, 1.91, 8.44], [3.12, 13.77, 13.13], [11.68, 8.3, 7.43], [8.74, 10.14, 6.7], [13.68, 13.4, 7.14], [10.05, 13.97, 7.54], [7.36, 2.44, 6.78], [5.5, 7.74, 11.84], [5.79, 10.61, 9.31], [2.8, 5.87, 2.24], [5.43, 0.71, 4.12], [11.66, 12.07, 5.01], [0.87, 14.51, 10.27], [2.43, 12.25, 7.8], [1.38, 6.68, 8.78], [14.46, 7.39, 2.93], [8.5, 13.74, 4.39], [11.04, 1.38, 4.43], [4.6, 7.5, 8.32], [7.68, 13.1, 0.92], [0.25, 9.73, 5.39], [11.34, 7.94, 1.24], [2.43, 0.69, 1.85], [14.25, 10.91, 9.61], [9.3, 10.55, 2.9], [3.07, 9.45, 2.94], [2.37, 8.37, 13.87], [2.36, 2.35, 12.13], [4.05, 5.22, 13.42], [4.52, 12.54, 2.08], [3.94, 2.06, 6.97], [11.12, 13.56, 1.67], [2.67, 7.0, 5.49], [12.19, 4.49, 5.46], [11.98, 13.67, 10.57], [5.8, 7.79, 0.74], [13.28, 10.63, 2.23]], "Sb": [[4.63, 7.37, 3.01], [5.62, 4.19, 7.1], [12.1, 6.16, 8.62], [3.34, 3.02, 14.37], [8.47, 4.91, 4.24], [1.24, 4.54, 11.51], [3.61, 1.86, 9.65], [7.95, 2.99, 1.08], [3.86, 12.02, 9.87], [6.77, 10.4, 1.04], [7.26, 8.31, 5.96], [12.82, 8.9, 3.97], [2.46, 8.48, 7.5], [13.04, 8.2, 14.0], [7.54, 2.68, 11.81], [9.13, 12.83, 13.36], [13.22, 2.27, 5.19], [10.62, 4.63, 12.8], [3.71, 13.45, 4.2], [0.76, 12.82, 12.99]], "Te": [[11.24, 7.39, 11.97], [8.55, 7.62, 3.57], [5.16, 4.2, 9.92], [8.32, 5.97, 7.42], [0.17, 5.15, 14.13], [8.04, 5.26, 13.81], [5.98, 4.37, 3.05], [13.74, 0.5, 13.98], [8.61, 9.78, 13.54], [14.01, 7.25, 10.37], [10.37, 4.08, 2.42], [7.71, 0.42, 10.0], [9.72, 3.82, 10.27], [14.06, 3.11, 2.61], [9.56, 1.47, 13.53], [12.37, 11.08, 13.15], [5.63, 1.54, 14.16], [6.22, 13.21, 7.5], [5.26, 11.46, 5.5], [8.34, 7.61, 9.71], [14.06, 5.5, 6.77], [6.82, 13.1, 11.82]]}}, "density": {"method": "The volume that VASP's r²SCAN+rVV10 gave after the learned potential's quench.", "known_error": "It was about 4% under the measured density in 32 chalcogenide glasses and films.", "g_per_cm3": 4.24}, "thermal_conductivity": {"method": "Calculated by the harmonic theory of Allen and Feldman, in r²SCAN+rVV10 without spin, by our plane-wave PAW DFT code. That relaxed the cell's atoms again at its volume, to 0.003 eV/Å, and found its force constants by perturbation theory, at 300 eV and Γ. They were interpolated to 4×4×4 wavevectors, with the long-ranged forces of the Born charges. A mode's diffusivity sums its couplings to the others by the heat flux, and we gave that sum's delta function a Gaussian's standard deviation of 0.45 meV, which is four spacings of the lower half of the modes. The modes have Bose–Einstein statistics, and the structure is frozen at every temperature. Anharmonicity, the long free paths of sound waves, any electrons' heat and a film's interfaces are left out.", "known_error": "It usually reads low, and it failed its check on changes. For about 35 chalcogenide glasses and films at room temperature, it gave a median of about 0.75 of the measured value, and 0.6 to 1.15 for eight in ten. Most bulk selenides read about 0.7, as did Ge₂Sb₂Te₅, the best-measured film, while one laboratory's films and two Te-rich glasses mostly read high. It followed the changes among bulk Ge–Ga–Se glasses, but among like tellurides it did worse than assuming none. Other temperatures are unchecked, and many such glasses soften or crystallise below 600 K.", "at_300_k_w_per_m_k": 0.157, "along_x_y_and_z_at_300_k_w_per_m_k": [0.143, 0.16, 0.167], "by_temperature_w_per_m_k": {"100 K": 0.138, "150 K": 0.148, "200 K": 0.153, "250 K": 0.155, "300 K": 0.157, "400 K": 0.158, "500 K": 0.159, "600 K": 0.159}}, "dielectric_response": {"method": "Perturbation theory in r²SCAN+rVV10 by our DFT code, on one shifted k-point, with the ions' part from the harmonic modes at Γ. One soft mode can dominate that part in a cell.", "known_error": "These weren't checked against measurements, and defect levels in a quenched cell's gap can inflate them. In 99 chalcogenide cells the electronic constant was a median 6% above that of a method in VASP, and the static one 9%. In this cell, the program warned that the k-points may be too few for this response.", "electronic_dielectric_constant": 8.95, "static_dielectric_constant": 25.6, "mean_born_charges_e": {"Ge": 2.78, "S": -1.77, "Sb": 3.0, "Te": -1.21}}, "run_times": ["r²SCAN+rVV10 relaxation, perturbation theory with a field and Allen–Feldman sums in our DFT code (102 atoms): 983 s on 16 vCPUs (AMD EPYC)."]}